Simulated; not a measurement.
{"formula": "Ba2OBr2", "space_group": "Ibam", "property": "electronic permittivity and Born charges", "method": {"name": "HSE06 perturbation theory, with the ions held, on the structure from r²SCAN+rVV10", "program": "dft", "known_error": "In our tests of HSE06 on 19 crystals without moments, the electronic permittivity was typically 2% from the measured one, and at worst 35% too low."}, "notes": ["The indices and the reflectance, at normal incidence, hold well below the gap and above the vibrations, and the polarisability is by Clausius and Mossotti's relation. A single permittivity is a mean over directions, and the single index and the reflectance follow from the mean electronic permittivity. The principal indices are listed lowest first, and the birefringence is their spread.", "Tensors have x along a and y in the plane of a and b, and a Born tensor is that of the atom at its site's listed position, with a row for each direction of the field.", "The structure's stability wasn't tested in HSE06.", "The remaining notes are on the crystal's structure and ground state.", "The gap in r²SCAN+rVV10 is typically 20 to 30% too narrow, by our tests."], "values": {"electronic_permittivity": 3.23, "refractive_index": 1.8, "principal_refractive_indices": [1.785, 1.796, 1.808], "birefringence": 0.023, "reflectance_below_the_gap": 0.081, "electronic_polarisability_Å3_per_formula_unit": 15.7, "electronic_permittivity_tensor": [[3.19, 0, 0], [0, 3.22, 0], [0, 0, 3.27]], "born_charges_e": [{"site": "Ba", "mean": 2.61, "tensor": [[2.51, 0.55, 0], [0.53, 2.55, 0], [0, 0, 2.76]]}, {"site": "O", "mean": -2.61, "tensor": [[-2.52, 0, 0], [0, -2.2, 0], [0, 0, -3.11]]}, {"site": "Br", "mean": -1.3, "tensor": [[-1.25, -0.02, 0], [0.04, -1.46, 0], [0, 0, -1.2]]}]}, "structure": {"cell": {"a": 7.181, "b": 13.111, "c": 6.575}, "sites": [["Ba", "8j", 0.187, 0.099, 0], ["O", "4a", 0, 0, 0.25], ["Br", "8j", 0.1551, 0.3527, 0]], "relaxed_in": "r²SCAN+rVV10", "starting_structure": "a calculated one from the Materials Project"}, "ground_state": {"method": "r²SCAN+rVV10", "program": "dft", "energy_above_hull_meV_per_atom": 0, "magnetic_order": "none"}, "run_times": {"this_property": ["HSE06 single point (10 atoms, 12 k-points): 6 s on 16 vCPUs (AMD EPYC).", "HSE06 DFPT permittivity and Born charges with their ground state (10 atoms, 12 k-points, further k-points of its own for the field's response): 54 s on 16 vCPUs (Intel Xeon).", "Together these used 16 vCPU-minutes."]}}